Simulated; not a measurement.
{"formula": "SnP4", "space_group": "P2_1/c", "property": "optical response and colour of a metal", "method": {"name": "r²SCAN", "program": "dft", "known_error": "In our tests on 21 metals, its reflectance near 633 nm missed the measured one by 4 percentage points in the median, but by 19 to 28 in copper, TiN and AuAl₂, and in an earlier test by 38 in VN."}, "notes": ["The spectrum is that of independent particles, without local fields or spin–orbit coupling. The free electrons' damping isn't calculated, but taken as 0.1 eV. The transitions between bands are smeared by 0.1 eV, and their lifetimes, which would smooth peaks and dips, are left out.", "A reflectance is a flat surface's at normal incidence, and the colour is that of its mirror reflection in daylight. They and ε are means over polarisations. The film is free-standing and has that mean ε, and the sunlight is AM1.5G. The sphere is far smaller than the wavelength, and a value for a range is a mean over photon energy. The dip is the lowest clear local minimum from 390 to 750 nm, and its place is only rough."], "caution": "Some of these results are doubtful; see the notes after them.", "structure": {"cell": {"a": 5.835, "b": 4.794, "c": 8.042, "beta": 96.37}, "sites": [["Sn", "2a", 0, 0, 0], ["P", "4e", 0.2812, 0.2132, 0.7564], ["P", "4e", 0.4082, 0.6121, 0.0995]], "relaxed_in": "r²SCAN", "starting_structure": "a calculated one from the Alexandria database"}, "values": {"unscreened_plasma_energy_of_free_electrons_eV": null, "polarisation_of_plasmon_and_onset": "none, as they are those of the mean ε", "lowest_plasmon_eV": null, "interband_onset_eV": null, "reflectance_percent": {"450 nm": 44, "550 nm": 45, "633 nm": 46, "650 nm": 46}, "permittivity_at_633_nm": {"ε1": 9.9, "ε2": 17}, "dip_in_reflectance": {"wavelength_nm": 460, "reflectance_percent": 43}, "interband_ε2": {"0.5 eV": 15, "0.75 eV": 18, "1 eV": 16, "1.25 eV": 18, "1.5 eV": 18, "2 eV": 17, "3 eV": 16, "5 eV": 11}, "colour_CIELAB": {"L*": 73, "a*": 0, "b*": 2, "C*": 2}, "sunlight_absorbed_by_an_opaque_piece_percent": 54, "daylight_through_a_10_nm_film_percent": 27, "width_of_hyperbolic_range_eV": 0.0, "absorption_of_a_small_sphere_in_water_um2_per_um3": {"400 to 700 nm": 10, "700 to 1350 nm": 3.7}, "mean_interband_ε2_from_800_to_2500_nm": 17}, "ground_state": {"method": "r²SCAN", "program": "dft", "energy_above_hull_meV_per_atom": 105, "magnetic_order": "none"}, "notes_on_the_results": {"notes": ["In this method it is a semimetal, whose few free carriers depend on how the Fermi level is smeared. Their plasma energy comes out about 1.5 eV (1.8 at 22° from a, 1.4 at 16° from c and 1.1 along b), which is too rough to count as a value, and the plasmon gets none either.", "Up to 8 eV, the mean ε₂ of the transitions between bands has a local peak of 20 at 1.4 eV. It is already over 1 at 0.3 eV, the lowest energy that is looked at, so no onset is given.", "At 633 nm, by axis, ε is 4.4 + 22i at 35° from a, 11 + 11i along b and 15 + 18i at 29° from c. Depending on the polarisation, the reflectance runs from 39 to 53%, a contrast of 14 points.", "The absorption of a small sphere of it in water has no strong, clear peak between 0.5 and 5 eV, but rises to 46 μm² per μm³ by 5 eV. The sphere's plasmon needs ε₁ near −3.5 and a small ε₂.", "From 3.65 eV to 5.10 eV, ε₁ is negative for one polarisation and positive for another. But to count as hyperbolic it has to be larger in size than ε₂ in both, and no such range is 0.05 eV wide. Within that stretch it comes nearest at 4.23 eV, where ε is −3.9 + 15i perpendicular to the bc plane and 4.0 + 15i along b."]}, "run_times": {"this_property": ["r²SCAN single point with independent-particle optics (10 atoms, 280 k-points, 140-point k-mesh for the optics, 98 bands, k·p interpolation between the k-points): 22 s on 16 vCPUs (AMD EPYC)."]}}